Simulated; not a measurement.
{"formula": "La3Rh7Cu2", "space_group": "R-3m", "property": "relaxed structure and formation energy", "method": {"name": "r²SCAN", "program": "dft", "known_error": "On alloys and other crystals with few anions or none in our tests, it missed measured formation enthalpies by 0.05 eV per atom and volumes by 1.5% on average. Its competing phases and elements may have used any of our builds. Put on one zero, their energies agreed within 0.13 meV per atom in nine of ten, but about one magnetic run in fifty ended in another state."}, "notes": ["A learned potential took the relaxation's first steps, and DFT finished it. No distortion of lower symmetry was looked for, except any that an order of spins or orbitals brings, so the crystal may be unstable against one.", "The hull is built from a list of measured and predicted phases of these elements, in the same method. Most of those were relaxed by a learned potential and then loosely by DFT, which in a few left the potential's cell as it was.", "In our tests the cohesive energies of 22 transition metals missed by 0.4 eV per atom on average, and a compound carries its elements' errors in proportion.", "The states at the Fermi level are averaged over about 0.1 eV.", "A label such as La1 counts that element's sites, in the structure's order.", "The formation energy is relative to double hcp La, fcc Rh and fcc Cu.", "Our list of phases has no other structure of this formula, so none was compared."], "values": {"formation_energy_eV_per_atom": -0.554, "energy_above_hull_meV_per_atom": 0, "cohesive_energy_eV_per_atom": 5.36, "band_gap_eV": 0.0, "states_at_fermi_level_per_eV_per_atom": 0.64, "unenhanced_sommerfeld_coefficient_mJ_per_K2_per_mol_of_atoms": 1.52, "density_g_per_cm3": 9.93, "volume_Å3_per_atom": 17.62, "magnetic_order": "none", "dimensions_of_bonding": 3, "is_polar": false, "nearest_neighbours_Å": {"Rh–Cu": 2.57, "Rh–Rh": 2.66, "La–Rh": 3.07, "La–Cu": 3.09}, "neighbours": {"La1": "6 Cu at 3.09 Å, 12 Rh at 3.38 Å and 2 La at 3.55 Å", "La2": "12 Rh (6 at 3.07, 3 at 3.17 and 3 at 3.28 Å) and 4 La (3 at 3.40 and 1 at 3.55 Å)", "Rh1": "6 Rh at 2.69 Å and 6 La at 3.17 Å [icosahedron]", "Rh2": "2 Cu at 2.57 and 2.58 Å, 5 Rh (2 at 2.66, 1 at 2.69 and 2 at 2.70 Å) and 5 La (2 at 3.07, 1 at 3.28 and 2 at 3.38 Å) [icosahedron]", "Cu": "6 Rh (3 at 2.57 and 3 at 2.58 Å), 3 La at 3.09 Å and 3 Cu at 3.09 Å"}, "lowest_mixture_of_other_formulas": [{"formula": "LaRh2", "space_group": "Fd-3m", "share_of_atoms": 0.625, "formation_energy_eV_per_atom": -0.731, "structure_is_from": "the Materials Project"}, {"formula": "LaRh4Cu", "space_group": "P-6m2", "share_of_atoms": 0.25, "formation_energy_eV_per_atom": -0.375, "structure_is_by_analogy": true}, {"formula": "Cu", "share_of_atoms": 0.125}], "energy_above_that_mixture_meV_per_atom": -4}, "structure": {"cell": {"a": 5.356, "c": 25.53}, "sites": [["La", "3a", 0, 0, 0], ["La", "6c", 0, 0, 0.1392], ["Rh", "3b", 0, 0, 0.5], ["Rh", "18h", 0.1652, 0.8348, 0.2526], ["Cu", "6c", 0, 0, 0.3339]], "relaxed_in": "r²SCAN", "before_relaxation": {"source": "a calculated one from the Alexandria database", "space_group": "R-3m", "cell": {"a": 5.402, "c": 25.794}, "sites": [["La", "3a", 0, 0, 0], ["La", "6c", 0, 0, 0.1394], ["Rh", "3b", 0, 0, 0.5], ["Rh", "18h", 0.1652, 0.8348, 0.2522], ["Cu", "6c", 0, 0, 0.3339]]}}, "notes_on_the_results": {"notes": ["The relaxed crystal is itself among the listed phases, one from Alexandria.", "No lower state came from starting with parallel or opposed spins."]}, "run_times": {"relaxation_and_ground_state": ["The learned potential PET-MAD, first guess at the structure, which DFT may not use (12 atoms): 15 s on 4 vCPUs (AMD EPYC).", "r²SCAN single point, 8 runs (12 atoms): from 14 s (196 k-points, light settings) to 39 s (196 k-points, spin-polarised, light settings) on 4 vCPUs (AMD EPYC), summing to 3.2 min.", "r²SCAN single point, 4 runs (spin-polarised, light settings): from 18 s (12 atoms, 196 k-points) to 67 s (24 atoms, 100 k-points) on 16 vCPUs (AMD EPYC), summing to 2.4 min.", "r²SCAN relaxation, 2 runs (12 atoms): 10 s (196 k-points, 4 steps) and 14 s (500 k-points, 3 steps) on 16 vCPUs (AMD EPYC).", "r²SCAN single point with band energies (12 atoms, 242 k-points, bands at 150 k-points): 16 s on 16 vCPUs (AMD EPYC).", "Together these used 63 vCPU-minutes."]}}